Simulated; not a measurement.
{"formula": "BaMg2InGa", "space_group": "I4mm", "property": "orbital make-up of the electronic states", "method": {"name": "r²SCAN, with Löwdin's projections of the states", "program": "our DFT code", "known_error": "In our tests on 61 crystals, our DFT code and VASP agreed within 0.05 eV on a centre and 1 point on a share nine times in ten, but another choice of orbitals often changes a share by 10 to 60% of itself, and typically moves a centre by 0.1 eV, or by 0.3 for an early metal's d and 0.7 for a metal's p."}, "notes": ["Our DFT code projects the states on free atoms' orbitals, made orthogonal by Löwdin's method, and our own script averages over energy, so counts and shares are approximate.", "A shell's centre is the mean energy of the middle 80% of its filled states, over all its element's atoms, and its marks are the means around their 10% and 90% points. Its count includes its share of the bonds, so a formally empty shell has one too.", "Energies are from the Fermi level, and states are counted down to −17 eV. A shell may have gaps between its marks, so its centre is a mean and needn't be a level. Weight in a distant band can pull a mark far out, and the centre too.", "Densities of states are of both spins, and are converged to about 5%, except beside narrow peaks and in dips. Those at the Fermi level are averaged over about 0.1 eV, so beside a steep edge they take in its tail.", "The rest of the states lies in shells that aren't named, such as most elements' outer s, or in no orbital, as between the atoms. Most metals' empty p shells aren't projected on, so their neighbours' counts and shares take in part of that weight.", "The empty d shell of Ba is projected on for the shares, and not for the counts.", "The d shell of Ba is wide enough to take in part of the neighbours' states, so its weight at the Fermi level can be too high.", "These states are calculated without spin–orbit coupling, which would split Ba 5p and In 5p."], "values": {"filled_shells": {"Ba 5p": {"electrons_per_atom": 6.0, "centre_eV": -13.61, "lower_mark_eV": -13.7, "upper_mark_eV": -13.4}, "In 5s": {"electrons_per_atom": 1.5, "centre_eV": -5.42, "lower_mark_eV": -7.0, "upper_mark_eV": -2.1}, "In 5p": {"electrons_per_atom": 3.2, "centre_eV": -1.57, "lower_mark_eV": -4.8, "upper_mark_eV": -0.3}, "Ga 4s": {"electrons_per_atom": 1.5, "centre_eV": -5.97, "lower_mark_eV": -7.1, "upper_mark_eV": -2.6}, "Ga 4p": {"electrons_per_atom": 3.3, "centre_eV": -1.48, "lower_mark_eV": -4.2, "upper_mark_eV": -0.3}}, "states_at_the_fermi_level_per_eV_per_atom": 0.42, "mean_states_per_eV_per_atom_in_ranges_from_the_fermi_level": {"−1.5 to 0 eV": 0.61, "−0.3 to 0 eV": 0.53, "0 to 0.3 eV": 0.4, "0 to 1.5 eV": 0.37}, "shares_at_the_fermi_level_percent": {"In 5p": 35, "Ga 4p": 28, "Ba 5d": 23, "Ga 4s": 2, "In 5s": 2, "the rest": 10}, "states_at_the_fermi_level_per_eV_per_atom_of_its_element": {"Ba 5d": 0.5, "In 5s": 0.033, "In 5p": 0.73, "Ga 4s": 0.038, "Ga 4p": 0.6}}, "structure": {"cell": {"a": 4.798, "c": 12.089}, "sites": [["Ba", "2a", 0, 0, 0], ["Mg", "4b", 0, 0.5, 0.2392], ["In", "2a", 0, 0, 0.387], ["Ga", "2a", 0, 0, 0.6139]], "relaxed_in": "r²SCAN", "starting_structure": "a calculated one from the Open Quantum Materials Database"}, "ground_state": {"method": "r²SCAN", "program": "our DFT code", "energy_above_hull_meV_per_atom": 3, "magnetic_order": "none"}, "notes_on_the_results": {"notes": ["Within 1.5 eV of the Fermi level the density of states, per eV and atom and averaged over about 0.1 eV, is highest (0.93) at −0.55 eV. It stays above half of that from −1.08 to −0.08 eV. Within 1.5 eV of the Fermi level it is lowest (0.23) at +0.90 eV."]}, "run_times": {"this_property": ["Our DFT code, r²SCAN single point with density of states, 2 runs (5 atoms, 8×8×8 k-mesh, 15×15×15 k-mesh for the density of states): 51 to 54 s each on 4 vCPUs (AMD EPYC).", "Of these, the runs added for the analysis of the shells (methods run: r²SCAN) used 3.4 vCPU-minutes.", "Of these, the runs added for the analysis of the Fermi level (methods run: r²SCAN) used 3.6 vCPU-minutes.", "A calculation may also rest on runs that weren't added for it."]}}